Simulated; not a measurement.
{"material": "amorphous SiO₂/largely crystalline HfO₂ with an oxide layer of 50% Y and 50% Zr", "family": "dipole layers between amorphous silica and largely crystalline hafnia", "design": {"dopant": "Y", "codopant": "Zr", "share": 50}, "added_cations_1e14_per_cm2": {"Y": 3.63, "Zr": 3.63}, "method": "Learned potentials made this structure. NEP89 quenched the two films, and PET-MAD relaxed them, and then, with every mass set to 25 u, melted the middle of the stack at 5000 K, held it at 3200 K for 4.5 ps, cooled it to 1400 K in 9 ps and then to 100 K, and relaxed it. r²SCAN at 500 eV (PAW, Γ point, dipole correction) then relaxed it for up to 12 steps, towards 0.12 eV/Å. Atoms tagged 0 stayed where the potentials put them, and those tagged 2 moved as one body. The undoped stacks' and crystalline oxides' values were calculated beforehand in the DFT code, with the same PAW files. A threshold shift is the vacuum step of a blank, which is the same stack with a layer of HfO₂, less this stack's.", "check_against_measurements": "This method missed its check: for six elements, differences between mean shifts were 0.32 V off, where 0.25 was allowed and predicting no change gives 0.44. That supports a large change's direction, and not its size. The other quantities are unchecked. Measured with Y alone, in other stacks: −0.14 V for 0.1 nm of its oxide, and −0.22 V for 0.7 nm (Zheng et al., IEEE Transactions on Electron Devices, 2022). No measured shift was compared for Zr.", "limits": "There is no silicon channel, gate metal or fixed charge, and the layer was put at the interface by hand. The potentials have no explicit long-range electrostatics. PET-MAD's energies favour large dipoles more than r²SCAN's do, so it probably exaggerates differences between layers. The slab's free faces can set its gap. The melt's height is fixed by an assumed volume for each oxide, which the added thickness mostly repeats.", "note": "This is one small glass. Its step scatters from glass to glass by 0.6 to 1.2 V, depending on the layer, so only the mean of many is a prediction. A state's shares are as the DFT code divides it among the atoms, and another division would give other shares.", "zero_of_the_shifts": "The blank only adds HfO₂ to HfO₂, which should shift nothing, yet its vacuum step lies 0.26 ± 0.05 V from that of the stack with no layer, for an unknown cause. So the zero of these shifts is unsure by about that much, and those from the blank were mostly more negative than the measured ones.", "threshold_shift_of_all_cells_V": {"mean": -0.286, "standard_error": 0.068, "cells": 128, "mean_from_the_stack_with_no_layer": -0.021}, "r2SCAN": {"vacuum_step_hafnia_less_silica_eV": -1.127, "slab_gap_eV": 4.319, "highest_filled_state_shares": {"Si": 0.0, "O": 0.93, "Hf": 0.05, "Zr": 0.01, "Y": 0.01}, "lowest_empty_state_shares": {"Si": 0.0, "O": 0.39, "Hf": 0.6, "Zr": 0.0, "Y": 0.0}, "threshold_shift_V": -0.278, "largest_force_left_eV_per_angstrom": 0.105, "dopants": {"Y": {"effective_coordination_number": 5.62, "oxygen_bond_angstrom": 2.275, "share_of_its_oxygens_on_Si": 0.2, "share_of_its_oxygens_on_Hf": 0.75}, "Zr": {"effective_coordination_number": 4.99, "oxygen_bond_angstrom": 2.066, "share_of_its_oxygens_on_Si": 0.32, "share_of_its_oxygens_on_Hf": 0.63}}, "Si_O_Si_bridges": 44, "oxygens_on_one_Si": 8, "O_O_bonds": 0}, "structure_from_the_learned_potentials": {"cell_angstrom": [10.5, 10.5, 29.0], "elements": "Si O Si O O Si Si O Si O O O O Si O Si O O O O Si O Si O O Si Si Si O O O O Si O O Si O O O Si O O O Si O Si O O O O O O O Si Si O O O O O O O Si Si Si O Si O O Si O O O Hf O O O Hf Hf O Hf O O O O O O O O O O Hf O O O Hf O O O Hf O O O O O Hf O O O Hf O Hf O Hf Hf O Hf O O O O O Hf Hf O Hf Hf O O O Hf O Hf Hf O O Hf O O O Hf O Hf Hf O O O Zr O O Zr Zr Zr Y O Y O O Y O O Y O O O O", "tags": "0000110001101111111110100001111010101101010011010100110011100000000011001221112122121221222111111121221122212212212212111222111122122112212221111111111111111111111111", "positions_angstrom": [[4.75, 7.036, 8.6], [2.42, 5.132, 5.854], [0.911, 1.338, 6.118], [9.968, 1.146, 5.35], [8.707, 3.014, 10.988], [7.3, 5.598, 9.266], [4.015, 5.354, 6.231], [6.361, 6.863, 8.81], [9.177, 10.267, 5.782], [10.139, 7.533, 9.663], [6.783, 1.707, 9.874], [8.077, 5.046, 7.952], [1.694, 2.344, 18.088], [4.373, 0.649, 10.997], [6.51, 4.336, 9.932], [1.088, 7.241, 12.986], [2.754, 4.34, 10.255], [10.341, 6.568, 12.13], [4.605, 0.578, 9.383], [1.896, 8.89, 9.536], [1.634, 4.867, 9.252], [4.184, 5.686, 7.84], [2.957, 8.476, 10.702], [8.884, 2.545, 8.064], [4.571, 6.675, 5.443], [6.017, 2.934, 6.206], [1.333, 4.062, 6.447], [7.096, 3.064, 10.761], [2.236, 7.635, 11.878], [4.434, 7.017, 14.579], [3.405, 9.892, 11.361], [9.097, 10.41, 7.422], [1.202, 2.333, 13.158], [2.568, 8.235, 5.462], [3.775, 2.13, 11.337], [8.727, 3.839, 7.091], [8.565, 0.995, 12.573], [6.529, 3.266, 12.326], [7.56, 3.459, 6.002], [9.879, 6.235, 10.618], [10.188, 4.301, 6.454], [5.66, 0.408, 11.92], [1.618, 2.688, 5.612], [0.97, 7.788, 8.815], [1.838, 6.406, 8.798], [9.439, 1.581, 11.327], [4.386, 8.223, 7.539], [0.47, 1.768, 11.839], [6.209, 0.022, 7.458], [9.608, 0.797, 9.89], [0.701, 8.116, 7.28], [10.209, 9.089, 5.262], [0.183, 4.932, 10.006], [3.28, 3.653, 11.59], [6.171, 10.5, 5.828], [0.667, 1.459, 7.718], [8.296, 6.024, 10.471], [4.379, 4.697, 12.166], [4.132, 7.547, 10.029], [5.818, 1.536, 5.367], [7.659, 10.104, 5.252], [1.819, 3.884, 7.969], [4.148, 8.184, 5.916], [5.887, 1.155, 8.568], [1.2, 8.951, 5.976], [4.926, 4.071, 5.814], [9.696, 1.158, 8.308], [5.078, 9.391, 5.327], [0.079, 2.871, 14.242], [5.687, 4.466, 13.106], [1.77, 10.483, 5.988], [5.759, 2.565, 7.777], [3.543, 9.103, 17.117], [4.326, 2.4, 23.323], [0.326, 9.404, 21.735], [9.664, 2.221, 16.798], [1.508, 0.292, 16.367], [5.674, 9.519, 19.589], [6.992, 7.65, 22.22], [1.526, 0.594, 20.046], [4.328, 5.899, 23.322], [3.183, 0.651, 23.745], [9.552, 0.666, 19.229], [5.625, 7.648, 23.693], [2.44, 3.779, 16.067], [0.328, 5.902, 21.735], [5.576, 9.403, 21.737], [6.556, 4.13, 19.97], [0.373, 4.15, 23.69], [8.102, 2.4, 21.932], [8.104, 5.9, 21.93], [2.653, 4.333, 18.101], [6.766, 7.716, 20.081], [4.024, 1.18, 16.395], [4.507, 3.293, 18.109], [5.447, 6.104, 19.674], [9.44, 9.242, 17.389], [1.496, 9.138, 18.32], [8.432, 4.15, 23.743], [10.474, 5.821, 19.563], [5.573, 2.401, 21.736], [3.184, 7.651, 23.744], [6.363, 1.703, 14.736], [1.512, 7.516, 20.129], [0.323, 2.399, 21.732], [9.578, 2.399, 23.32], [3.182, 4.151, 23.748], [2.123, 3.595, 12.719], [5.624, 4.149, 23.692], [9.58, 9.399, 23.323], [6.768, 0.685, 20.192], [9.577, 5.899, 23.32], [0.376, 0.651, 23.692], [7.802, 4.268, 18.08], [1.741, 4.15, 22.219], [2.854, 9.401, 21.933], [2.68, 0.282, 18.071], [5.576, 5.9, 21.735], [4.365, 7.954, 19.412], [7.748, 8.789, 13.446], [1.451, 4.098, 20.011], [8.434, 0.652, 23.747], [4.328, 9.4, 23.322], [6.991, 0.65, 22.222], [4.919, 4.056, 14.556], [0.07, 9.316, 19.623], [6.367, 7.543, 14.346], [7.286, 3.833, 16.17], [2.851, 2.401, 21.934], [2.855, 5.899, 21.933], [5.618, 2.259, 19.551], [5.624, 0.652, 23.694], [1.74, 0.65, 22.218], [2.735, 7.468, 18.329], [3.374, 6.054, 16.886], [8.103, 9.401, 21.939], [1.743, 7.65, 22.219], [0.634, 8.5, 13.885], [8.434, 7.648, 23.746], [0.375, 7.652, 23.691], [6.99, 4.15, 22.219], [9.378, 3.791, 19.467], [8.4, 0.486, 17.52], [0.273, 2.342, 19.621], [6.871, 9.662, 18.008], [7.708, 7.524, 15.781], [8.423, 0.337, 15.42], [5.352, 2.685, 16.153], [9.12, 5.734, 17.957], [3.615, 5.571, 19.35], [3.266, 5.508, 14.973], [6.818, 0.106, 13.471], [1.13, 2.171, 15.988], [7.965, 7.615, 17.999], [9.483, 7.65, 19.69], [3.368, 9.984, 15.113], [5.413, 9.455, 14.409], [6.499, 5.85, 18.03], [9.351, 8.891, 15.068], [1.679, 6.13, 13.998], [6.887, 2.089, 17.951], [8.476, 2.543, 14.872], [6.586, 5.767, 13.346], [2.062, 1.338, 14.098], [4.347, 0.605, 19.275], [1.257, 5.908, 18.078]]}, "structure_after_r2SCAN": {"cell_angstrom": [10.5, 10.5, 29.0], "elements": "Si O Si O O Si Si O Si O O O O Si O Si O O O O Si O Si O O Si Si Si O O O O Si O O Si O O O Si O O O Si O Si O O O O O O O Si Si O O O O O O O Si Si Si O Si O O Si O O O Hf O O O Hf Hf O Hf O O O O O O O O O O Hf O O O Hf O O O Hf O O O O O Hf O O O Hf O Hf O Hf Hf O Hf O O O O O Hf Hf O Hf Hf O O O Hf O Hf Hf O O Hf O O O Hf O Hf Hf O O O Zr O O Zr Zr Zr Y O Y O O Y O O Y O O O O", "tags": "0000110001101111111110100001111010101101010011010100110011100000000011001221112122121221222111111121221122212212212212111222111122122112212221111111111111111111111111", "positions_angstrom": [[4.75, 7.036, 8.6], [2.42, 5.132, 5.854], [0.911, 1.338, 6.118], [9.968, 1.146, 5.35], [8.76, 2.913, 10.97], [7.299, 5.587, 9.267], [4.015, 5.354, 6.231], [6.361, 6.863, 8.81], [9.177, 10.267, 5.782], [10.139, 7.537, 9.66], [6.861, 1.621, 9.797], [8.077, 5.046, 7.952], [1.795, 1.715, 17.804], [4.396, 0.531, 10.941], [6.576, 4.278, 9.929], [1.213, 7.035, 12.924], [2.686, 4.254, 10.289], [10.358, 6.552, 12.116], [4.58, 0.562, 9.325], [1.908, 8.874, 9.54], [1.615, 4.848, 9.262], [4.184, 5.686, 7.84], [2.969, 8.417, 10.684], [8.884, 2.545, 8.064], [4.571, 6.675, 5.443], [6.017, 2.934, 6.206], [1.333, 4.062, 6.447], [7.161, 2.958, 10.686], [2.322, 7.46, 11.806], [4.51, 6.475, 14.353], [3.395, 9.816, 11.377], [9.097, 10.41, 7.422], [1.265, 2.094, 13.043], [2.568, 8.235, 5.462], [3.804, 2.001, 11.304], [8.727, 3.839, 7.091], [8.651, 0.794, 12.503], [6.501, 2.936, 12.187], [7.56, 3.459, 6.002], [9.864, 6.237, 10.604], [10.188, 4.301, 6.454], [5.748, 0.173, 11.703], [1.618, 2.688, 5.612], [0.97, 7.788, 8.815], [1.838, 6.395, 8.829], [9.478, 1.467, 11.279], [4.386, 8.223, 7.539], [0.54, 1.697, 11.667], [6.209, 0.022, 7.458], [9.602, 0.697, 9.845], [0.701, 8.116, 7.28], [10.209, 9.089, 5.262], [0.15, 4.929, 9.984], [3.298, 3.51, 11.551], [6.171, 10.5, 5.828], [0.667, 1.459, 7.718], [8.281, 6.044, 10.47], [4.424, 4.521, 12.113], [4.169, 7.533, 10.027], [5.818, 1.536, 5.367], [7.659, 10.104, 5.252], [1.819, 3.884, 7.969], [4.148, 8.184, 5.916], [5.887, 1.155, 8.568], [1.2, 8.951, 5.976], [4.926, 4.071, 5.814], [9.696, 1.158, 8.308], [5.078, 9.391, 5.327], [0.129, 2.534, 14.142], [5.748, 4.134, 13.001], [1.77, 10.483, 5.988], [5.759, 2.565, 7.777], [3.559, 8.49, 16.72], [4.398, 1.718, 22.986], [0.398, 8.721, 21.398], [9.712, 1.657, 16.64], [1.509, -0.282, 16.058], [5.739, 8.855, 19.265], [7.064, 6.968, 21.883], [1.596, -0.065, 19.706], [4.401, 5.216, 22.985], [3.255, -0.032, 23.408], [9.599, 0.03, 18.993], [5.697, 6.966, 23.355], [2.559, 3.192, 15.794], [0.4, 5.22, 21.397], [5.648, 8.72, 21.399], [6.638, 3.46, 19.652], [0.445, 3.467, 23.352], [8.174, 1.718, 21.594], [8.176, 5.218, 21.592], [2.73, 3.711, 17.836], [6.834, 7.052, 19.75], [4.01, 0.592, 16.069], [4.566, 2.656, 17.857], [5.516, 5.451, 19.345], [9.502, 8.651, 17.157], [1.559, 8.499, 17.978], [8.504, 3.468, 23.405], [10.545, 5.168, 19.24], [5.646, 1.719, 21.399], [3.256, 6.969, 23.407], [6.401, 1.186, 14.509], [1.587, 6.865, 19.791], [0.395, 1.717, 21.395], [9.65, 1.717, 22.982], [3.254, 3.468, 23.41], [2.22, 3.393, 12.764], [5.696, 3.467, 23.355], [9.652, 8.717, 22.986], [6.852, 0.017, 19.848], [9.649, 5.217, 22.983], [0.448, -0.031, 23.354], [7.88, 3.624, 17.803], [1.813, 3.468, 21.882], [2.926, 8.719, 21.595], [2.753, -0.359, 17.725], [5.648, 5.217, 21.398], [4.454, 7.307, 19.018], [7.827, 8.374, 13.212], [1.541, 3.438, 19.691], [8.506, -0.03, 23.41], [4.4, 8.718, 22.984], [7.063, -0.032, 21.884], [4.993, 3.589, 14.375], [0.131, 8.666, 19.278], [6.412, 7.128, 14.106], [7.304, 3.264, 15.916], [2.923, 1.719, 21.597], [2.927, 5.217, 21.595], [5.678, 1.588, 19.243], [5.696, -0.03, 23.357], [1.813, -0.033, 21.88], [2.797, 6.84, 17.993], [3.481, 5.446, 16.611], [8.175, 8.718, 21.602], [1.815, 6.968, 21.881], [0.936, 8.3, 13.886], [8.506, 6.965, 23.409], [0.447, 6.969, 23.354], [7.062, 3.468, 21.881], [9.468, 3.174, 19.206], [8.412, -0.118, 17.309], [0.329, 1.686, 19.295], [6.919, 9.0, 17.685], [7.769, 7.053, 15.507], [8.443, -0.197, 15.224], [5.33, 2.115, 15.895], [9.196, 5.081, 17.636], [3.673, 4.952, 19.064], [3.296, 4.985, 14.701], [6.851, -0.344, 13.244], [1.186, 1.62, 15.777], [8.038, 6.962, 17.699], [9.56, 6.989, 19.374], [3.25, 9.391, 14.73], [5.39, 8.993, 14.028], [6.579, 5.201, 17.721], [9.428, 8.418, 14.853], [1.71, 5.832, 13.858], [6.922, 1.446, 17.631], [8.532, 2.017, 14.681], [6.737, 5.366, 13.18], [2.07, 0.961, 13.85], [4.424, -0.063, 18.931], [1.32, 5.257, 17.747]]}, "run_times": ["melt and quench of 2 cells with the learned potential PET-MAD, 64 runs (166 atoms): 2,063 to 6,118 s each on 4 vCPUs (AMD EPYC, Intel Xeon).", "r²SCAN relaxation, 128 runs (166 atoms): 125 to 1,102 s each on 16 vCPUs (AMD EPYC, Intel Xeon).", "HSE06 single point, 4 runs (166 atoms): 423 to 1,475 s each on 16 vCPUs (AMD EPYC, Intel Xeon)."]}